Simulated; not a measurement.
{"defect": "a regular Si atom, as a place where a carrier may trap itself", "place": "0.2 Å into the amorphous HfO₂ from interface 2, the first interface of SiO₂ with HfO₂", "stack": "HfO₂/SiO₂ on Si(001)", "series": ["regular sites of one stack as traps, in a stack of HfO₂/SiO₂ on Si(001)"], "model": "The clean cell has 289 atoms and is 10.9 × 10.9 Å in the plane. It repeats 16 Å of Si, 6 Å of amorphous SiO₂, 10 Å of amorphous HfO₂ and 6 Å of amorphous SiO₂, with no vacuum. The cell is a periodic stack of 16 Å of Si(001), at its own r²SCAN lattice in the plane, and 10 Å of amorphous HfO₂, of about 9.5 g/cm³, with 6 Å of amorphous SiO₂ between them on each side. The channel's two faces have 24 Si–O and 4 Si–H bonds, and 2 Si–Si between their own atoms. The film has just enough oxygen to close every shell. The learned potentials NEP89 and PET-MAD melted the film and cooled it over about 160 ps, with restraints that kept the faces' chosen bonds, the layers and a small dipole, and kept it from crystallising. It was chosen from several such quenches for a clean gap and a weak field in the channel, in r²SCAN. r²SCAN made and undid 24 defects in it, to let it settle, and relaxed its atoms and its period. A real interface has many local structures, and this is only one model.", "method": "Plane-wave PAW DFT in our DFT code, with waves that fade out about a cutoff of 510 eV and end at 561, the one k-point (¼, ¼, ¼) and 0.01 eV of Gaussian smearing. The meta-GGA r²SCAN and the screened hybrid HSE06 each relaxed all the atoms, at a fixed lattice. The learned potential PET-MAD, which knows no charge, relaxed 40 starts near this site and proposed 8 forms. Rough neutral single points, and then the relaxed states' orbitals, suggested which charges could be stable with the Fermi level between about -1.6 and 2.7 eV on HSE06's scale below. No charge past ±4 was tried, nor past ±2 in a cell that differs from the clean one only by an O atom or an added H. r²SCAN relaxed the likeliest forms, and some that were built by rule, with the charge 0 or −1. In each charge that it held, it also relaxed any new form among the lowest two that another learned potential found from those forms and 32 or more distortions. That search had two rounds, whose starts and forms are counted together, repeats included. The second had more and other distortions, and handed up to twice as many forms to r²SCAN. HSE06 relaxed the lowest of them and further starts, with the charge 0 or −1. Each charge's lowest state was then solved again, in every functional, with a free spin and a search for lower electronic states. A charge counts only if it stays at the defect. Its periodic images are removed by this study's own solution of Komsa and Pasquarello's model, with a Gaussian charge and a fitted dipole between layers of calculated permittivity, lined up at the far atoms. As a check, HSE06 relaxed each state again in a cell of twice the area, without that search. A layer's band edges are calculated apart, in the same functional on a k-mesh, and lined up by the potential at its inner atoms. They are the bulk material's, and lack a thin layer's confinement, though a monolayer's are those of the lone sheet. A crystal's have r²SCAN's shift from spin–orbit coupling, which nothing else has, and a glass's lie in the tails of its bands. No energy has vibrations or temperature.", "known_errors": "Against 10 measured levels of dangling bonds at Si and SiC under SiO₂, HSE06 was 0.58 eV off on average (28% of the gap). That failed our check, as it did no better between like cases than predicting no change. On Si its +1/0 levels were on average 0.31 eV too low (28%), and its 0/−1 levels 0.13 eV too high (12%). On SiC those of a C adatom over a second-layer C, which may not be the measured centre, were 2.01 eV too high (62%). Against 46 measured levels of main-group defects in bulk crystals, placed in the middle of such stacks' channels, HSE06 gave a value for 43, and was 0.13 eV off on average (7% of the gap). That missed our marks, but beat predicting no change between like cases. Against 24 measured levels of transition metals placed likewise, HSE06 was 0.18 eV off on average (13% of the gap). That passed our check. Against 9 measured levels in insulators, which are less surely assigned, HSE06 gave a value for 7, and was 0.54 eV off on average (8% of the insulator's calculated gap), mostly too low. That missed our marks, but beat predicting no change between like cases. Against 36 measured valence offsets at insulators, HSE06 was 0.73 eV off on average (36% of their size), mostly too low. That missed our marks, but beat predicting no change between like cases. HSE06's isotropic hyperfine couplings were a median of 22% from 9 measured ones. That missed our marks, but beat predicting no change between like cases. This stack's HSE06 barrier for holes from Si into amorphous SiO₂, as a mean over its interfaces, is 0.61 eV (14%) under the median of 4 laboratories' measurements. This stack's HSE06 barrier for holes from amorphous HfO₂ into amorphous SiO₂, as a mean over its interfaces, is 0.54 eV (53%) under the median of 2 laboratories' measurements. This stack's HSE06 barrier for electrons from the valence edge of Si into amorphous SiO₂, as a mean over its interfaces, is 0.63 eV (15%) under the median of 2 laboratories' measurements. A 4×4 k-mesh moved r²SCAN's formation energies of seven defects by up to 0.03 eV (about 1%) in a stack on Si that is 12 Å wide, and a Si vacancy's by 0.18 eV (about 5%) in one of 11 Å. The search for forms had one round unless the method says two, and it can miss a lower one, above all in a glass. After one round, a harder search put some charge over 0.1 eV lower in r²SCAN in 18 of 70 random defects, by 0.55 eV on average (19% of those formation energies) and up to 1.3. After two, a third round did so in 8 of 50 others, by 0.47 eV on average (23% of those formation energies) and up to 1.0. A state with fewer than two unpaired electrons had our DFT code's light search for lower electronic states, and its standard one lowered none of 180 such states. In 139 defects, VASP's r²SCAN levels on the same structures differed by 0.02 eV on average (0.8% of the first layer's HSE06 gap).", "notes": ["The clean stack has this site as it stands, so the formation energies are only those of charging or reshaping it.", "None of the other charges that were tried gave HSE06 a deep level in that range. This cell can't show a shallow level.", "The defect may have further levels in its own layer's wider gap, since a charge whose orbital lies in the bands of Si can't be kept on it here."], "conventions": "Edges, levels and orbitals count from each functional's own valence edge of Si, where that layer comes nearest to the defect. A formation energy has the Fermi level there. Atoms keep their numbers in the clean stack. The near atoms' places count from the defect's centre, with z across the layers. Each is at its periodic image nearest that, so a bond may cross the cell's edge. An IAO charge is an atom's charge in our DFT code's intrinsic atomic orbitals.", "the_site_in_the_clean_stack_in_HSE06": {"atoms": [{"atom": "Si271", "bonds_angstrom": ["O 1.598", "O 1.601", "O 1.617", "O 1.670"], "bond_angles_degrees": [95.9, 101.1, 107.6, 113.3, 117.0, 120.8], "iao_charge": 1.76}]}, "band_edges_eV": {"HSE06": {"Si": {"valence": 0.0, "conduction": 1.13}, "amorphous SiO₂": {"valence": -3.5, "conduction": 3.97}, "amorphous HfO₂": {"valence": -3.2, "conduction": 2.36}}, "HISS": {"Si": {"valence": 0.0, "conduction": 1.41}, "amorphous SiO₂": {"valence": -4.02, "conduction": 4.52}, "amorphous HfO₂": {"valence": -3.62, "conduction": 2.73}}, "TASK": {"Si": {"valence": 0.0, "conduction": 1.0}, "amorphous SiO₂": {"valence": -3.25, "conduction": 5.24}, "amorphous HfO₂": {"valence": -2.93, "conduction": 2.39}}, "r²SCAN": {"Si": {"valence": 0.0, "conduction": 0.76}, "amorphous SiO₂": {"valence": -2.91, "conduction": 3.45}, "amorphous HfO₂": {"valence": -2.68, "conduction": 1.77}}, "G₀W₀ from HSE06, in the bulk crystal, on HSE06's scale, with no like correction to the defect's levels": {"known_error": "G₀W₀'s edges aren't shown to be better than the hybrids'. It has no vertex terms or vibrations, its gap of Si is 1.41 eV, or 26% over the 1.12 measured at room temperature, and a start from r²SCAN made seven crystals' gaps 6 to 15% narrower.", "Si": {"valence": -0.55, "conduction": 0.86}}}, "lowest held charges as the Fermi level rises through the gap of Si": {"HSE06": ["0"], "HISS": ["0"], "TASK": ["0"], "r²SCAN": ["0"]}, "charge_states": [{"charge": "0", "formation_energy_eV": {"HSE06": 0.0, "HISS": 0.0, "r²SCAN": 0.0}, "in_HSE06": {"net_spin_moment_mu_B": 0, "atoms": [{"atom": "Si271", "bonds_angstrom": {"O127": 1.598, "O132": 1.601, "O143": 1.617, "O225": 1.67}, "bond_angles_degrees": [95.9, 101.1, 107.6, 113.3, 117.0, 120.8], "iao_charge": 1.76, "iao_charge_in_the_clean_stack": 1.76}], "largest_move_of_a_host_atom_angstrom": {"within 5 Å": 0.0, "beyond": 0.0}, "included_correction_for_periodic_images_eV": 0.0, "near_atoms_angstrom": {"Si271": [0.0, 0.0, 0.0], "O127": [1.39, -0.21, -0.76], "O132": [-1.04, -1.22, -0.02], "O143": [-0.64, 1.39, -0.53], "O225": [-0.04, 0.23, 1.65], "Hf285": [-2.04, -0.54, 1.98], "Si135": [-0.86, 2.82, 0.18], "Si282": [2.5, 0.81, -1.39], "O215": [1.01, -2.44, 1.37], "O130": [2.59, 0.64, 1.63], "Hf255": [1.16, 1.55, 2.79], "O200": [-0.53, 2.84, 1.85], "O139": [2.49, 2.28, -0.7], "Hf239": [-0.75, -3.33, 0.57], "O236": [-0.06, -0.18, -3.59], "O183": [-3.5, 0.43, 0.95], "O169": [2.06, 1.18, -2.91]}}, "change of HSE06's formation energy in a cell of twice the area, eV": 0.0}], "charges_tried_and_not_held": {"HSE06": {"−1": "an electron lay in the stack's own empty states, wholly or in part"}, "r²SCAN": {"−1": "an electron lay in the stack's own empty states, wholly or in part"}}, "run_times": ["r²SCAN relaxation in our DFT code, 5 runs (289 atoms): 155 to 1,191 s each on 16 vCPUs (AMD EPYC, Intel Xeon).", "search of the defect's forms with the learned potential PET-MAD, 2 runs (289 atoms): 150 to 328 s each on 16 vCPUs (AMD EPYC).", "r²SCAN single point with a search for lower states in our DFT code, 2 runs (289 atoms): 184 to 234 s each on 32 vCPUs (AMD EPYC).", "r²SCAN rough single points on the proposed forms in our DFT code (289 atoms): 299 s on 16 vCPUs (Intel Xeon).", "relaxations with a learned potential, and not DFT, 2 runs (289 atoms): 5 to 14 s each on one shared H100.", "HSE06 relaxation in our DFT code, 3 runs (289 atoms): 481 to 2,975 s each on 32 vCPUs (AMD EPYC, AMD EPYC 9755).", "HSE06 single point with a search for lower states in our DFT code, 2 runs (289 atoms): 74 to 75 s each on one H100.", "HISS single point with a search for lower states in our DFT code (289 atoms): 93 s on one H100.", "HISS single point with a search for lower states in our DFT code (289 atoms): 100 s on one H200.", "TASK single point with a search for lower states in our DFT code (289 atoms): 20 s on one H100.", "TASK single point with a search for lower states in our DFT code (289 atoms): 215 s on 32 vCPUs (AMD EPYC).", "HSE06 relaxation in our DFT code (578 atoms): 81 s on one H200.", "HSE06 relaxation in our DFT code (578 atoms): 41 s on one H100."]}